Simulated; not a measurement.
{"formula": "TiCr2Mn3", "space_group": "P4/mmm", "property": "electric field gradients and quadrupole couplings", "method": {"name": "r²SCAN", "program": "dft", "known_error": "In our tests on 74 crystals, none a known magnet or with a U, 83 quadrupole couplings lay typically 10% from the measured ones, but small ones can be far off, and in four salts with nearly degenerate d orbitals Fe's Mössbauer splittings were mostly 1.6 to 3 times too large."}, "notes": ["The gradients are for atoms at rest. Vzz is the tensor's principal value of largest size. A coupling is the size of eQVzz/h, for the isotope's tabulated quadrupole moment Q (Stone, IAEA, INDC(NDS)-0833, 2021). A site's number counts its element's sites in the structure's order.", "The gradients are those of the magnetic state, whose order, uneven filling of the orbitals or slight distortion can give a site a gradient or an asymmetry that the structure's symmetry forbids. Where it makes a site's atoms differ, the largest is given. An NQR line leaves out the hyperfine field of that order, which would split it.", "The remaining notes are on the crystal's structure and ground state.", "r²SCAN puts the magnetic metals Cr, Fe and Co too low in energy beside many of their compounds, so one that has been made can seem unstable, most of all where that element is among its competing phases.", "r²SCAN can give a metal moments that are too large, or that the real one lacks, and can choose the wrong order.", "r²SCAN's large moments on Cr or Mn made several metals' volumes over 5% too large in our tests."], "caution": "Some of these results are doubtful; see the notes after them.", "structure": {"cell": {"a": 3.016, "c": 9.37}, "sites": [["Ti", "1a", 0, 0, 0], ["Cr", "2g", 0, 0, 0.3371], ["Mn", "1d", 0.5, 0.5, 0.5], ["Mn", "2h", 0.5, 0.5, 0.175]], "relaxed_in": "r²SCAN", "starting_structure": "a calculated one from the Alexandria database"}, "values": {"sites": {"Ti": {"Vzz_1e21_V_per_m2": 2.02, "asymmetry": 0.0, "isotope": "49Ti", "quadrupole_coupling_size_MHz": 12.1, "highest_NQR_line_MHz": 2.58}, "Cr": {"Vzz_1e21_V_per_m2": -0.9, "asymmetry": 0.0, "isotope": "53Cr", "quadrupole_coupling_size_MHz": 3.28, "highest_NQR_line_MHz": 1.64}, "Mn1": {"Vzz_1e21_V_per_m2": 0.39, "asymmetry": 0.0, "Vzz_axis": "along c", "isotope": "55Mn", "quadrupole_coupling_size_MHz": 3.07, "highest_NQR_line_MHz": 0.922}, "Mn2": {"Vzz_1e21_V_per_m2": 0.04}}}, "ground_state": {"method": "r²SCAN", "program": "dft", "energy_above_hull_meV_per_atom": 7, "magnetic_order": "ferrimagnetic"}, "notes_on_the_results": {"notes": ["At Mn2, a coarser mesh of k-points changes the gradient by 29%.", "By Löwdin's projections, Mn1's d orbitals hold 5.56 electrons, and dxy + dx²−y² − (dxz + dyz)/2 − dz² is +0.01, with z along the axis of Vzz; Mn2's d orbitals hold 5.70 electrons, and dxy + dx²−y² − (dxz + dyz)/2 − dz² is −0.02, with z along the axis of Vzz. These counts move charge from anions to cations, so they compare only between sites with like neighbours, and to about 0.03 electron. A positive imbalance makes Vzz more positive, but uneven p orbitals, which aren't counted, often outweigh it.", "At Ti and Cr, a coarser mesh of k-points may change the gradient by up to a quarter, or by 0.04 × 10²¹ V/m² where it is small.", "At Mn2 the asymmetry comes out as 0.00, with Vzz along c, and 55Mn's coupling and highest NQR line as 0.318 and 0.095 MHz. Only Vzz is given as a value, and it shows only that the gradient is near zero, since in a metal so small a one may be mostly the k-mesh's noise."]}, "run_times": {"this_property": ["r²SCAN single point with electric field gradients, 2 runs (6 atoms, spin-polarised): 26 s (4,332 k-points) and 30 s (2,250 k-points) on 16 vCPUs (AMD EPYC).", "r²SCAN single point (6 atoms, 1,014 k-points, spin-polarised): 58 s on 4 vCPUs (AMD EPYC).", "Together these used 19 vCPU-minutes."]}}